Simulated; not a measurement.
{"formula": "Sr2HfSe4", "space_group": "Pbam", "property": "relaxed structure and formation energy", "method": {"name": "r²SCAN+rVV10", "program": "dft", "known_error": "On compounds with a large volume per atom in our tests, it missed measured formation enthalpies by 0.06 eV per atom and volumes by 1.7% on average. Its competing phases and elements may have used one too. Put on one zero, their energies agreed within 0.13 meV per atom in nine of ten, but about one magnetic run in fifty ended in another state."}, "notes": ["A learned potential took the relaxation's first steps, and DFT finished it. No distortion of lower symmetry was looked for, except any that an order of spins or orbitals brings, so the crystal may be unstable against one.", "The values with spin–orbit coupling rest on a further run, with no atom moved. All the others leave it out.", "The hull is built from a list of measured and predicted phases of these elements, in the same method. Most of those were relaxed by a learned potential and then loosely by DFT, which in a few left the potential's cell as it was.", "In our tests the cohesive energies of 22 transition metals missed by 0.4 eV per atom on average, and a compound carries its elements' errors in proportion.", "A label such as Se1 counts that element's sites, in the structure's order.", "The formation energy is relative to fcc Sr (ferromagnetic in r²SCAN+rVV10, unlike the real metal; the moments lower that metal by about 8 meV per Sr atom), hcp Hf and trigonal Se.", "Our list of phases has no other structure of this formula, so none was compared.", "The gap in r²SCAN+rVV10 is typically 20 to 30% too narrow, by our tests."], "values": {"formation_energy_eV_per_atom": -1.988, "energy_above_hull_meV_per_atom": 39, "cohesive_energy_eV_per_atom": 5.04, "band_gap_eV": 1.35, "gap_is_direct": true, "least_direct_gap_eV": 1.35, "density_g_per_cm3": 5.7, "volume_Å3_per_atom": 27.88, "magnetic_order": "none", "formation_energy_with_spin_orbit_eV_per_atom": -1.986, "band_gap_with_spin_orbit_eV": 1.29, "least_direct_gap_with_spin_orbit_eV": 1.29, "dimensions_of_bonding": 3, "is_polar": false, "nearest_neighbours_Å": {"Hf–Se": 2.63, "Sr–Se": 3.02}, "neighbours": {"Sr": "7 Se at 3.02 to 3.47 Å", "Hf": "6 Se (2 at 2.63 and 4 at 2.75 Å) [HfSe₆ octahedron, angles 83 to 97°]", "Se1": "2 Hf at 2.75 Å (97° apart) and 3 Sr (1 at 3.19, 1 at 3.24 and 1 at 3.47 Å)", "Se2": "1 Hf at 2.63 Å and 4 Sr (2 at 3.02 and 2 at 3.03 Å)"}, "lowest_mixture_of_other_formulas": [{"formula": "SrSe", "space_group": "Fm-3m", "share_of_atoms": 0.571, "formation_energy_eV_per_atom": -2.388, "structure_is_from": "the Materials Project"}, {"formula": "HfSe2", "space_group": "P-3m1", "share_of_atoms": 0.429, "formation_energy_eV_per_atom": -1.545, "structure_is_from": "the Materials Project"}], "energy_above_that_mixture_meV_per_atom": 39}, "structure": {"cell": {"a": 7.635, "b": 12.355, "c": 4.138}, "sites": [["Sr", "4g", 0.0924, 0.3196, 0], ["Hf", "2b", 0, 0, 0.5], ["Se", "4g", 0.2235, 0.051, 0], ["Se", "4h", 0.1213, 0.8011, 0.5]], "relaxed_in": "r²SCAN+rVV10", "before_relaxation": {"source": "a calculated one from the Alexandria database", "space_group": "Pbam", "cell": {"a": 7.705, "b": 12.495, "c": 4.173}, "sites": [["Sr", "4g", 0.0946, 0.3188, 0], ["Hf", "2b", 0, 0, 0.5], ["Se", "4g", 0.2226, 0.0499, 0], ["Se", "4h", 0.1195, 0.8013, 0.5]]}}, "notes_on_the_results": {"notes": ["Through its 7 Se, Sr shares faces with 2 Sr, edges with 3 Sr and 4 Hf, and corners with 6 Sr and 2 Hf. Through its 6 Se, Hf shares edges with 8 Sr and 2 Hf, and corners with 4 Sr.", "No moments survive from a start with parallel spins.", "The band gap is direct, at Γ."]}, "run_times": {"relaxation_and_ground_state": ["The learned potential PET-MAD, first guess at the structure, which DFT may not use (14 atoms): 14 s on 4 vCPUs (AMD EPYC).", "r²SCAN+rVV10 single point, 2 runs (14 atoms): 13 s (16 k-points) and 27 s (30 k-points, spin-polarised) on 4 vCPUs (AMD EPYC).", "r²SCAN+rVV10 single point (14 atoms, 135 k-points): 10 s on 16 vCPUs (AMD EPYC).", "r²SCAN+rVV10 relaxation (14 atoms, 30 k-points, 5 steps): 14 s on 16 vCPUs (AMD EPYC).", "r²SCAN+rVV10 single point with band energies (14 atoms, 30 k-points, bands at 66 k-points): 17 s on 16 vCPUs (AMD EPYC).", "r²SCAN+rVV10 single point with band energies (14 atoms, 30 k-points, bands at 15 k-points): 23 s on 4 vCPUs (AMD EPYC).", "r²SCAN+rVV10+SOC single point with band energies (14 atoms, 16 k-points, bands at 11 k-points): 19 s on 16 vCPUs (AMD EPYC).", "Together these used 21 vCPU-minutes."]}}